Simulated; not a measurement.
{"formula": "InGa3Sn", "space_group": "P-1", "property": "plasma frequency and Fermi velocity", "method": {"name": "r²SCAN", "program": "The DFT code and BoltzTraP2 26.3.1", "known_error": "In our tests on 28 metals, its plasma frequencies missed the measured ones by 13% in the median and were mostly too high, most of all in the magnets Fe and FeSn, at 1.7 and 2.6 times the measured."}, "notes": ["BoltzTraP2 interpolated the bands from 11042 irreducible k-points. The sums over the Fermi surface are at 300 K, without spin–orbit coupling. The plasma frequency is Drude's, unscreened. All electrons are taken to have one mean free path λ, which isn't calculated. Correlations that make electrons heavier are left out.", "The remaining notes are on the crystal's structure and ground state.", "r²SCAN puts grey tin, the reference for Sn, about 0.1 eV per atom too far below white tin, the metal (against the real difference in Mehl et al., arXiv:2010.07168). So a metal's formation energy can be about 0.1 eV too high for each Sn atom, as our fit to measured intermetallics also finds, with a wide scatter. That changes its energy above the hull only where elemental Sn is a competing phase."], "caution": "Some of these results are doubtful; see the notes after them.", "values": {"plasma_frequency_eV": 7.5, "rms_fermi_velocity_1e5_m_per_s": 10.9, "resistivity_times_mean_free_path_1e-16_ohm_m2": 10.3, "lowest_plasma_frequency_eV": 6.78, "highest_plasma_frequency_eV": 8.3, "resistivity_times_mean_free_path_along_best_axis_1e-16_ohm_m2": 8.63, "resistivity_times_mean_free_path_along_worst_axis_1e-16_ohm_m2": 12.2}, "structure": {"cell": {"a": 4.755, "b": 6.628, "c": 8.712, "alpha": 117.53, "beta": 107.19, "gamma": 97.04}, "sites": [["In", "2i", 0.082, 0.275, 0.1349], ["Ga", "2i", 0.1809, 0.7897, 0.3424], ["Ga", "2i", 0.2601, 0.2597, 0.5114], ["Ga", "2i", 0.313, 0.7235, 0.6474], ["Sn", "2i", 0.4349, 0.2326, 0.8698]], "relaxed_in": "r²SCAN", "starting_structure": "a calculated one from the Alexandria database"}, "ground_state": {"method": "r²SCAN", "program": "dft", "energy_above_hull_meV_per_atom": 104, "magnetic_order": "none"}, "notes_on_the_results": {"notes": ["The plasma frequency is 8.30 eV at 21° from the normal to the bc plane, 7.35 at 11° from [011] and 6.78 at 9° from [1−11], with a root mean square of 7.50. On their own k-mesh, these sums have 0.40 states per eV and atom at the Fermi level.", "The resistivity times λ is 8.63 × 10⁻¹⁶ Ω m² at 26° from the normal to the bc plane, 10.6 at 8° from [1−1−1] and 12.2 at 6° from [1−11], with a harmonic mean of 10.3.", "These figures aren't quite converged: between the two densest k-meshes that were used, the lowest, the middle and the highest plasma frequency differ by 0.22, 0.22 and 0.35 eV, and their root mean square by 4%.", "The remaining notes are on the crystal's structure and ground state.", "The crystal's relaxation moved far from the starting structure."]}, "run_times": {"this_property": ["r²SCAN single point with band energies, 14 runs (10 atoms, 225 k-points): from 14 s (bands at 182 k-points) to 59 s (bands at 2,208 k-points) on 16 vCPUs (AMD EPYC), summing to 9.3 min.", "BoltzTraP2, band interpolation and Boltzmann transport, 3 runs (10 atoms): from 11 s (7 bands, 506 irreducible k-points) to 17 s (7 bands, 1,444 irreducible k-points) on 4 vCPUs (AMD EPYC), summing to 40 s.", "BoltzTraP2, band interpolation and Boltzmann transport, 2 runs (10 atoms, 7 bands): 51 s (3,810 irreducible k-points) and 5.3 min (11,042 irreducible k-points) on 32 vCPUs (AMD EPYC).", "Together these used 5.8 vCPU-hours."]}}